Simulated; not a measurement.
{"formula": "(O2)RhF5", "space_group": "C2/m", "property": "electric field gradients and quadrupole couplings", "method": {"name": "r²SCAN+rVV10", "program": "dft", "known_error": "In our tests on 74 crystals, none a known magnet or with a U, 83 quadrupole couplings lay typically 10% from the measured ones, but small ones can be far off, and in four salts with nearly degenerate d orbitals Fe's Mössbauer splittings were mostly 1.6 to 3 times too large."}, "notes": ["The gradients are for atoms at rest. Vzz is the tensor's principal value of largest size. A coupling is the size of eQVzz/h, for the isotope's tabulated quadrupole moment Q (Stone, IAEA, INDC(NDS)-0833, 2021). A site's number counts its element's sites in the structure's order.", "The gradients are those of the magnetic state, whose order, uneven filling of the orbitals or slight distortion can give a site a gradient or an asymmetry that the structure's symmetry forbids. Where it makes a site's atoms differ, the largest is given. An NQR line leaves out the hyperfine field of that order, which would split it.", "The remaining notes are on the crystal's structure and ground state.", "r²SCAN+rVV10 can give a metal moments that are too large, or that the real one lacks, and can choose the wrong order."], "caution": "Some of these results are doubtful; see the notes after them.", "structure": {"cell": {"a": 8.87, "b": 3.891, "c": 6.815, "beta": 113.94}, "sites": [["Rh", "2a", 0, 0, 0], ["O", "4h", 0, 0.3498, 0.5], ["F", "2b", 0, 0.5, 0], ["F", "4i", 0.1453, 0, 0.8664], ["F", "4i", 0.1719, 0, 0.2707]], "relaxed_in": "r²SCAN+rVV10", "starting_structure": "a calculated one from the Alexandria database"}, "values": {"sites": {"Rh": {"Vzz_1e21_V_per_m2": 6.66, "asymmetry": 0.6}, "O": {"Vzz_1e21_V_per_m2": -10.7, "asymmetry": 0.93, "Vzz_axis": "at 90° to its shortest bond (to O)", "isotope": "17O", "quadrupole_coupling_size_MHz": 6.65, "highest_NQR_line_MHz": 1.78}, "F1": {"Vzz_1e21_V_per_m2": 26.4, "asymmetry": 0.06}, "F2": {"Vzz_1e21_V_per_m2": 16.7, "asymmetry": 0.18}, "F3": {"Vzz_1e21_V_per_m2": 17.2, "asymmetry": 0.21}}}, "ground_state": {"method": "r²SCAN+rVV10", "program": "dft", "energy_above_hull_meV_per_atom": 49, "magnetic_order": "ferrimagnetic"}, "notes_on_the_results": {"notes": ["By Löwdin's projections, O's p orbital along the axis of Vzz holds 1.48 electrons, and the two across it 1.26 each on average. These counts move charge from anions to cations, so they compare only between sites with like neighbours, and to about 0.03 electron. In our tests such counts followed large changes of a gradient, but not always those of about 10%.", "At Rh, F1, F2 and F3, a coarser mesh of k-points may change the gradient by up to a quarter, or by 0.04 × 10²¹ V/m² where it is small.", "Where the asymmetry is near 1, Vzz's sign and axis say little.", "The remaining notes are on the crystal's structure and ground state.", "The crystal's relaxation began in space group Immm with 8 atoms in the primitive cell, and didn't keep that symmetry.", "The crystal's O₂ or O₃ groups have unpaired electrons, which r²SCAN+rVV10 spreads into a band. The superoxides of K, Rb and Cs are really insulators (Kováčik et al., 2012, arXiv:1206.1423), and this crystal may well be one too.", "The ground state leaves out spin–orbit coupling, which is strong on Rh, and can change or remove the moments, and with them the order and any gap.", "A small strain that breaks the crystal's symmetry lowers its energy slightly, so it's probably unstable against that strain. These values are for it with its symmetry kept."]}, "run_times": {"this_property": ["r²SCAN+rVV10 single point with electric field gradients (8 atoms, 3,872 k-points, spin-polarised): 4.0 min on 16 vCPUs (Intel Xeon).", "r²SCAN+rVV10 single point with electric field gradients (8 atoms, 1,944 k-points, spin-polarised): 12 min on 4 vCPUs (Intel Xeon).", "r²SCAN+rVV10 single point (8 atoms, 960 k-points, spin-polarised): 2.6 min on 4 vCPUs (Intel Xeon).", "Together these used 2.0 vCPU-hours."]}}